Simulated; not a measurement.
{"formula": "Ta2VRh", "space_group": "P4/mmm", "property": "orbital make-up of the electronic states", "method": {"name": "r²SCAN, with Löwdin's projections of the states", "program": "our DFT code", "known_error": "In our tests on 61 crystals, our DFT code and VASP agreed within 0.05 eV on a centre and 1 point on a share nine times in ten, but another choice of orbitals often changes a share by 10 to 60% of itself, and typically moves a centre by 0.1 eV, or by 0.3 for an early metal's d and 0.7 for a metal's p."}, "notes": ["Our DFT code projects the states on free atoms' orbitals, made orthogonal by Löwdin's method, and our own script averages over energy, so counts and shares are approximate.", "A shell's centre is the mean energy of the middle 80% of its filled states, over all its element's atoms, and its marks are the means around their 10% and 90% points. Its count includes its share of the bonds, so a formally empty shell has one too.", "Energies are from the Fermi level, and states are counted down to −12 eV, or −17 for Ta 5d and V 3d. A shell may have gaps between its marks, so its centre is a mean and needn't be a level. Weight in a distant band can pull a mark far out, and the centre too.", "Densities of states are of both spins, and are converged to about 5%, except beside narrow peaks and in dips. Those at the Fermi level are averaged over about 0.1 eV, so beside a steep edge they take in its tail.", "The rest of the states lies in shells that aren't named, such as most elements' outer s, or in no orbital, as between the atoms. Most metals' empty p shells aren't projected on, so their neighbours' counts and shares take in part of that weight.", "These states are calculated without spin–orbit coupling, which would split Ta 5d."], "caution": "The crystal's structure or ground state is in some doubt; see the notes after the results.", "values": {"filled_shells": {"Ta 5d": {"electrons_per_atom": 3.9, "centre_eV": -2.67, "lower_mark_eV": -5.0, "upper_mark_eV": -0.8}, "V 3d": {"electrons_per_atom": 4.0, "centre_eV": -1.59, "lower_mark_eV": -3.6, "upper_mark_eV": -0.4}, "Rh 4d": {"electrons_per_atom": 8.2, "centre_eV": -3.71, "lower_mark_eV": -5.2, "upper_mark_eV": -1.5}}, "states_at_the_fermi_level_per_eV_per_atom": 0.78, "mean_states_per_eV_per_atom_in_ranges_from_the_fermi_level": {"−1.5 to 0 eV": 0.94, "−0.3 to 0 eV": 0.64, "0 to 0.3 eV": 0.87, "0 to 1.5 eV": 0.9}, "shares_at_the_fermi_level_percent": {"Ta 5d": 37, "V 3d": 31, "Rh 4d": 19, "the rest": 13}, "states_at_the_fermi_level_per_eV_per_atom_of_its_element": {"Ta 5d": 0.58, "V 3d": 0.97, "Rh 4d": 0.6}}, "structure": {"cell": {"a": 3.15, "c": 6.31}, "sites": [["Ta", "2g", 0, 0, 0.2417], ["V", "1c", 0.5, 0.5, 0], ["Rh", "1d", 0.5, 0.5, 0.5]], "relaxed_in": "r²SCAN", "starting_structure": "a calculated one from the Alexandria database"}, "ground_state": {"method": "r²SCAN", "program": "our DFT code", "energy_above_hull_meV_per_atom": 36, "magnetic_order": "ferromagnetic", "kind_of_order_is_decided_in_this_method": false}, "notes_on_the_results": {"notes": ["Within 1.5 eV of the Fermi level the density of states, per eV and atom and averaged over about 0.1 eV, is highest (1.47) at −1.20 eV. It stays above half of that from −2.38 to −0.63 eV, which reaches beyond those 1.5 eV. Within 1.5 eV of the Fermi level it is lowest (0.55) at −0.35 eV.", "The remaining notes are on the crystal's structure and ground state.", "The magnetic order is undecided, since the lowest states are too close to rank with confidence. DFT often gives a metal weak moments that the real one lacks, so this one's may not be real."]}, "run_times": {"this_property": ["Our DFT code, r²SCAN single point with density of states (4 atoms, 726 k-points, 4,851-point k-mesh for the density of states, spin-polarised): 70 s on 4 vCPUs (AMD EPYC)."]}}